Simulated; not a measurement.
{"film": "amorphous Zn₂SiO₄", "guest": "La", "charge": "+3", "method": "Plane-wave PAW DFT in our DFT code, at Γ, in fixed periodic cells with one added atom of the guest. Many starts were proposed by a learned potential, and r²SCAN found every structure here, with a cutoff of 330 eV, coarse grids and a held total spin. Energies are single points at those structures, with a free spin and the program's search for lower electronic states, in r²SCAN, r²SCAN+rVV10 and PBEsol at 570 eV, and in HSE06 and DD-PBE0 at 510 eV. (The cutoffs are smooth, and the program's warnings quote their upper ends, 10% higher.) Another method may prefer another site, spin or path than r²SCAN's. DD-PBE0 is PBE0 with 1/ε∞ of exact exchange, here 0.32. A full shell with a wide gap was tested for a magnetic state only in r²SCAN. There is no spin–orbit coupling, and no thermal or zero-point term. A cell's highest filled and lowest empty Kohn–Sham levels are given where they lie at the guest, shifted for its images, which can put them outside the gap.", "cells": "The film is modelled by 5 periodic cells, with no surface, which were chosen from 8 for a low energy and a wide gap. They were quenched from the melt, with springs to keep hot anions from pairing: 5 by the learned potential NEP89, under 1 GPa, at a median of about 8 K/ps. The learned potential PET-MAD-S 1.6 then annealed each briefly and kept whichever of 320 or more local disturbances lowered it, and r²SCAN+rVV10 relaxed it to zero stress. This record uses 2 of them.", "check_against_measurements": "This film and charge haven't been checked. In the method's main check, which it missed, singly charged ions' barriers in SiO₂ and As₂Se₃ were about a quarter too low. Six looser comparisons were from 56% too low to 31% too high, and four disputed or doubtful measurements were missed by factors of 2 to 9.", "known_errors": "Cells' barriers scatter by a median 21% of their mean. A missed chain leaves a barrier too high, and a missed site too low. Searched twice as hard from another seed, 11 barriers under 2.8 eV moved by a mean of 7% (37% at worst). Higher ones are usually too high: 11 moved by a mean of 12% (39% at worst), mostly downwards. The RPA, at r²SCAN's structures, differed from 113 full shells' barriers by a mean of 4%, and VASP's r²SCAN from 14 barriers by 1%. In cells four times as large, 9 barriers at charge +1 moved by a mean of 1.4%, and 3 other saddles weren't found again. Real films have rarer and deeper traps, and other defects, than a few small cells do.", "film_alone": {"atoms_in_a_cell": {"O": 64, "Si": 16, "Zn": 32}, "density_g_per_cm3": 4.56, "r²SCAN_permittivity_at_Γ_as_a_median_of_three_cells": {"static": 9.92, "optical": 3.15}, "gap_at_Γ_eV": {"r²SCAN": 2.85, "r²SCAN+rVV10": 2.79, "PBEsol": 2.27, "HSE06": 4.15, "DD-PBE0": 5.62}}, "definitions": "A cell's barrier is the highest top on the lowest chain of hops found that takes the guest from its lowest site to a site at least 10 Å away, and counts from the lowest site. The search, in r²SCAN, pulled the guest from the low sites in many directions, ran elastic bands between some of them, converged the saddles that mattered, and relaxed to both sides of each. The other methods were run only at the first site and r²SCAN's one or two highest tops, so they can miss their own highest. It's that atom's own barrier, with no field and no other defect. The charge is the whole cell's, and the barrier has no correction for its images. The film's strain energy is that of its atoms as they stand, with the guest taken away, over the untouched film. Its lasting change compares the last site with the first, each emptied and relaxed. Two of the film's atoms count as bonded up to 0.33 Å over their covalent radii's sum, unless both are Si, Ge, B or P and they share two or more N, O or C neighbours. A bond is listed as broken or made only if their distance also changes by over 0.5 Å, and a metal's contacts with metals, Si or Ge aren't listed.", "this_charge's_mean_energy_over_the_stablest_at_mid-gap_eV": {"r²SCAN": 0.0, "HSE06": 0.0}, "mean_barrier_eV": {"r²SCAN": 3.61, "r²SCAN+rVV10": 3.57, "PBEsol": 3.39, "HSE06": 3.71, "DD-PBE0": 3.8}, "methods_spread_percent_of_r²SCAN's": 11, "methods_agree_on_the_cells'_order": true, "rates": {"about": "log₁₀ of the rate a second of such a move, from each method's mean barrier, with an assumed prefactor of 10¹³ a second, no field, and the film and the charge unchanged. An error of 0.2 eV is 1.5 powers of ten at 400 °C.", "100 °C": {"r²SCAN": -35.8, "r²SCAN+rVV10": -35.2, "PBEsol": -32.8, "HSE06": -37.1, "DD-PBE0": -38.3, "r²SCAN's_slowest_and_fastest_cells": [-41.0, -30.6]}, "400 °C": {"r²SCAN": -14.0, "r²SCAN+rVV10": -13.7, "PBEsol": -12.4, "HSE06": -14.8, "DD-PBE0": -15.5, "r²SCAN's_slowest_and_fastest_cells": [-16.9, -11.1]}}, "by_cell": {"cell 1": {"search": "5 paths that a learned potential proposed, 1168 pulls (31 of them drawing together atoms of the film that had lost a bond) and 22 bands met 588 sites and 115 converged saddles, in 63,576 force calls, of which the last 9,934 gained little or nothing.", "barrier_eV": {"r²SCAN": 4.0, "r²SCAN+rVV10": 3.95, "PBEsol": 3.78, "HSE06": 4.1, "DD-PBE0": 4.21}, "r²SCAN": {"lowest_site": {"film's_bonds_changed": {"broken": {"Zn–O": 21, "Si–O": 1}, "made": {"Zn–O": 16, "Si–O": 1}}, "neighbours_Å": "O 2.31, O 2.41, O 2.45, O 2.56, O 2.58, O 2.74, O 2.83, O 3.05", "guest's_Bader_charge_e": 2.26, "cell's_moment_μB": 0, "film's_strain_energy_eV": 3.32, "atoms_within_3.6_Å_of_the_guest_xyz": "O 1.36 1.63 -0.90; O -2.18 0.51 0.88; O -1.12 0.86 -2.00; O -0.07 -0.94 2.38; O 0.73 -2.46 0.24; O 2.47 -0.75 0.93; O 2.04 -1.16 -1.59; Si 2.25 -1.91 -0.18; O -0.81 -2.31 -1.81; Zn -2.83 0.56 -1.18; Si -2.00 1.94 1.70; O -0.70 1.82 2.71; Zn 2.60 0.62 -2.24; Si -0.10 -3.41 -0.80; O -1.74 3.02 0.51; O -2.21 -2.32 1.49; Zn 1.97 -0.99 2.80"}, "highest_top": {"distance_from_the_lowest_site_Å": 8.6, "film's_bonds_changed_since_then": {"broken": {"Zn–O": 22, "Si–O": 1}, "made": {"Zn–O": 21, "Si–O": 1}}, "neighbours_Å": "O 2.35, O 2.43, O 2.45, O 2.46, O 2.46, O 2.57", "guest's_Bader_charge_e": 2.26, "cell's_moment_μB": 0, "film's_strain_energy_eV": 8.08, "atoms_within_3.6_Å_of_the_guest_xyz": "O 2.14 0.98 -0.13; O -0.03 -1.16 2.14; O -0.64 2.19 0.89; O -0.21 -2.19 -1.09; O 0.45 1.41 -1.97; O -2.49 -0.08 0.64; Si 1.99 1.71 -1.60; Zn -2.88 0.58 -1.07; Zn -1.93 -0.75 2.38; Zn -1.76 -2.90 -0.16; O -2.17 -0.02 -2.65; Si 0.74 -2.35 -2.41; O 0.47 -1.06 -3.32; O 1.54 -2.96 1.15; Si -2.04 2.86 0.42; Si 0.33 -2.79 2.19"}, "hops": [{"top_eV": 3.81, "neighbours_at_the_top_Å": "O 2.17, O 2.36, O 2.40, O 2.44, O 2.53, O 2.59, O 2.87, O 3.03", "next_site_eV": 1.07, "neighbours_there_Å": "O 2.26, O 2.46, O 2.48, O 2.55, O 2.57, O 2.65, O 2.77, O 2.83", "guest_moves_Å": 2.5, "film's_largest_move_Å": 4.1, "lesser_sites_passed": 6}, {"top_eV": 3.18, "neighbours_at_the_top_Å": "O 2.27, O 2.27, O 2.30, O 2.31, O 2.62, Zn 3.19", "next_site_eV": 1.43, "neighbours_there_Å": "O 2.17, O 2.22, O 2.55, O 2.58, O 2.62, O 2.71, O 3.00", "guest_moves_Å": 1.9, "film's_largest_move_Å": 2.4, "lesser_sites_passed": 6}, {"top_eV": 3.52, "neighbours_at_the_top_Å": "O 2.14, O 2.30, O 2.48, O 2.50, O 2.76, O 2.83, O 3.16", "next_site_eV": 1.24, "neighbours_there_Å": "O 2.18, O 2.38, O 2.39, O 2.48, O 2.49, O 3.18", "guest_moves_Å": 2.3, "film's_largest_move_Å": 3.5, "lesser_sites_passed": 3}, {"top_eV": 3.75, "neighbours_at_the_top_Å": "O 2.25, O 2.29, O 2.51, O 2.55, O 2.72, O 2.76, O 3.01, O 3.24", "next_site_eV": 1.78, "neighbours_there_Å": "O 2.33, O 2.37, O 2.38, O 2.48, O 2.58, O 2.64, O 3.04, O 3.08", "guest_moves_Å": 3.6, "film's_largest_move_Å": 2.0, "lesser_sites_passed": 1}, {"top_eV": 3.47, "top_is": "the highest point of a pull or a band, as no saddle converged", "neighbours_at_the_top_Å": "O 2.28, O 2.30, O 2.32, O 2.49, O 2.58, O 2.79", "next_site_eV": 0.98, "neighbours_there_Å": "O 2.32, O 2.39, O 2.57, O 2.58, O 2.59, O 2.60, O 2.62", "guest_moves_Å": 0.4, "film's_largest_move_Å": 1.7, "lesser_sites_passed": 5}, {"top_eV": 4.0, "neighbours_at_the_top_Å": "O 2.35, O 2.43, O 2.45, O 2.46, O 2.46, O 2.57", "next_site_eV": 3.53, "neighbours_there_Å": "O 2.31, O 2.37, O 2.45, O 2.51, O 2.53, O 2.56, O 2.64, O 3.23", "guest_moves_Å": 4.1, "film's_largest_move_Å": 2.9, "lesser_sites_passed": 5}], "film's_bonds_changed_at_the_end": {"broken": {"Zn–O": 28, "Si–O": 1}, "made": {"Zn–O": 31, "Si–O": 1}}, "lasting_change_in_the_film_eV": 3.33}}, "cell 2": {"search": "6 paths that a learned potential proposed, 365 pulls and 21 bands met 252 sites and 52 converged saddles, in 24,107 force calls, of which the last 2,198 gained little or nothing.", "barrier_eV": {"r²SCAN": 3.23, "r²SCAN+rVV10": 3.2, "PBEsol": 2.99, "HSE06": 3.32, "DD-PBE0": 3.39}, "r²SCAN": {"lowest_site": {"film's_bonds_changed": {"broken": {"Zn–O": 32}, "made": {"Zn–O": 25}}, "neighbours_Å": "O 2.41, O 2.42, O 2.43, O 2.43, O 2.51, O 2.71, O 2.82", "guest's_Bader_charge_e": 2.28, "cell's_moment_μB": 0, "film's_strain_energy_eV": 4.43, "atoms_within_3.6_Å_of_the_guest_xyz": "O 1.52 -1.02 1.57; O -0.69 -2.00 1.17; O -0.29 2.30 -0.74; O -0.67 -1.57 -1.74; O -2.48 0.38 0.16; O 0.63 1.63 2.08; O 1.10 -0.05 -2.60; Si 0.52 -2.14 2.24; Zn -2.22 2.27 -0.25; Si -0.30 -0.78 -3.11; Zn 3.33 -0.91 0.84; O 3.42 -0.37 -1.01"}, "highest_top": {"distance_from_the_lowest_site_Å": 4.3, "film's_bonds_changed_since_then": {"broken": {"Zn–O": 24}, "made": {"Zn–O": 28}}, "neighbours_Å": "O 2.27, O 2.28, O 2.38, O 2.51, O 2.53, O 3.01", "guest's_Bader_charge_e": 2.24, "cell's_moment_μB": 0, "film's_strain_energy_eV": 5.66, "atoms_within_3.6_Å_of_the_guest_xyz": "O 0.47 -1.54 -1.60; O -1.25 1.82 -0.58; O 1.12 0.71 1.98; O -1.10 -0.41 2.22; O -2.49 -0.35 -0.23; O 1.12 -2.48 1.28; Zn 1.81 -2.38 -0.55; Si -2.71 1.20 -0.78; Si -0.16 0.70 3.02; O 0.81 3.14 0.23; Zn 2.11 2.36 1.44; Zn 1.91 -1.38 2.63; Zn -0.43 3.14 -1.66"}, "hops": [{"top_eV": 1.28, "top_is": "the highest point of a pull or a band, as no saddle converged", "neighbours_at_the_top_Å": "O 2.37, O 2.40, O 2.45, O 2.46, O 2.50, O 2.51, O 2.79, O 3.30", "next_site_eV": 0.37, "neighbours_there_Å": "O 2.30, O 2.34, O 2.45, O 2.49, O 2.51, O 2.64, O 2.95", "guest_moves_Å": 0.2, "film's_largest_move_Å": 2.5, "lesser_sites_passed": 3}, {"top_eV": 1.47, "neighbours_at_the_top_Å": "O 2.21, O 2.33, O 2.55, O 2.56, O 2.68, O 2.81, O 2.90, O 3.07, O 3.14", "next_site_eV": 0.39, "neighbours_there_Å": "O 2.31, O 2.33, O 2.41, O 2.47, O 2.48, O 2.58, O 2.84", "guest_moves_Å": 0.2, "film's_largest_move_Å": 0.9, "lesser_sites_passed": 2}, {"top_eV": 2.76, "top_is": "the highest point of a pull or a band, as no saddle converged", "neighbours_at_the_top_Å": "O 2.25, O 2.42, O 2.51, O 2.54, O 2.55, O 2.61, Zn 3.39", "next_site_eV": 0.27, "neighbours_there_Å": "O 2.34, O 2.36, O 2.40, O 2.44, O 2.54, O 2.58", "guest_moves_Å": 0.4, "film's_largest_move_Å": 1.4, "lesser_sites_passed": 2}, {"top_eV": 2.16, "neighbours_at_the_top_Å": "O 2.27, O 2.30, O 2.34, O 2.60, O 2.62, O 3.12, Zn 3.34", "next_site_eV": 1.02, "neighbours_there_Å": "O 2.37, O 2.39, O 2.40, O 2.53, O 2.65, O 2.68, O 2.83, O 3.06", "guest_moves_Å": 2.9, "film's_largest_move_Å": 2.4, "lesser_sites_passed": 1}, {"top_eV": 3.23, "neighbours_at_the_top_Å": "O 2.27, O 2.28, O 2.38, O 2.51, O 2.53, O 3.01", "next_site_eV": 1.33, "neighbours_there_Å": "O 2.35, O 2.42, O 2.43, O 2.48, O 2.56, O 2.65, O 2.85, O 3.08", "guest_moves_Å": 4.3, "film's_largest_move_Å": 2.5, "lesser_sites_passed": 9}, {"top_eV": 3.01, "neighbours_at_the_top_Å": "O 2.23, O 2.28, O 2.45, O 2.50, O 2.90, O 2.94, O 3.15", "next_site_eV": 2.21, "neighbours_there_Å": "O 2.30, O 2.35, O 2.37, O 2.43, O 2.57, O 2.77", "guest_moves_Å": 4.9, "film's_largest_move_Å": 1.9, "lesser_sites_passed": 4}], "film's_bonds_changed_at_the_end": {"broken": {"Zn–O": 28}, "made": {"Zn–O": 28}}, "lasting_change_in_the_film_eV": 0.91}}}, "doubts": ["Some of these results are doubtful; see the notes after them."], "notes_on_the_results": {"doubts": ["In cell 1 the guest leaves the film damaged, so a lower way probably exists, which may be a collective one.", "In cell 2 the guest leaves the film damaged, so a lower way probably exists, which may be a collective one."]}, "run_times": ["further relaxations at one charge, in r²SCAN at the searches' cutoff, in our DFT code, 2 runs (113 atoms): 1,199 to 1,566 s each on 8 vCPUs (AMD EPYC, AMD EPYC 9755).", "a stretch of the search for hops, in r²SCAN at the searches' cutoff, in our DFT code, 11 runs (113 atoms): 843 to 9,070 s each on 16 vCPUs (AMD EPYC, AMD EPYC 9755, Intel Xeon).", "searches for saddles and their ends with a learned potential, and not DFT, 4 runs (113 atoms): 663 to 968 s each on one shared H100.", "saddles from proposed paths, in r²SCAN at the searches' cutoff, in our DFT code, 2 runs (113 atoms): 2,019 to 3,827 s each on 8 vCPUs (AMD EPYC).", "a stretch of the search for hops, in r²SCAN at the searches' cutoff, in our DFT code, 2 runs (113 atoms): 627 to 3,217 s each on one H100.", "single points in r²SCAN, with the search for lower states, in our DFT code, 8 runs (112 to 113 atoms): 126 to 408 s each on 8 vCPUs (AMD EPYC 9755, Intel Xeon 6975P-C).", "single points in r²SCAN, then r²SCAN+rVV10, then PBEsol, with the search for lower states, in our DFT code, 5 runs (113 atoms): 106 to 151 s each on 8 vCPUs (AMD EPYC 9755, Intel Xeon 6975P-C).", "single points in HSE06, then DD-PBE0, with the search for lower states, in our DFT code, 5 runs (113 atoms): 18 to 25 s each on one H100.", "relaxations of the film with the guest taken out, in r²SCAN at the searches' cutoff, in our DFT code, 2 runs (112 atoms): 177 to 385 s each on 4 vCPUs (AMD EPYC 9755).", "bands that could complete a lower chain, in r²SCAN at the searches' cutoff, in our DFT code (113 atoms): 37 s on one H100."]}